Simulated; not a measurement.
{"what": "the F 1s, Ga 2p and N 1s XPS lines at a defect", "defect": "a vacancy of N", "passivant": "F", "place": "1.6 Å into the GaN from interface 1, the Ga face, (0001), of GaN under Al₀.₂₅Ga₀.₇₅N", "stack": "Al₀.₂₅Ga₀.₇₅N on GaN(0001)", "series": ["XPS lines: the passivants of one N vacancy (at N133, a vacancy of N) in a stack of Al₀.₂₅Ga₀.₇₅N on GaN(0001), by the passivant"], "model": "The clean cell has 320 atoms and is 12.7 × 11.0 Å in the plane. It repeats 13 Å of GaN and 13 Å of Al₀.₂₅Ga₀.₇₅N, with no vacuum. The cell is a coherent (0001) superlattice of 13 Å of GaN and 13 Å of Al₀.₂₅Ga₀.₇₅N, with GaN's r²SCAN lattice constant in the plane (a = 3.184 Å). The Al₀.₂₅Ga₀.₇₅N is stretched by 0.7%. An alloy is ordered, so that each site's four neighbours have their sublattice's mean composition, and its band edges differ somewhat from a random one's. The stack has no carriers to screen its interfaces' polarisation charges, so each layer has a field, and there is no electron gas. It was built from the ideal lattices, and r²SCAN relaxed its atoms and its period.", "method": "XPS binding energies by ΔSCF in VASP 6.6.1, with plane waves to 420 eV and PAW potentials, in the screened hybrid HSE06, the meta-GGA r²SCAN and the GGA PBEsol, each self-consistent. A binding energy is the total energy with one core electron taken from one atom, less the ground state's, with the atoms held. The valence electrons relax about the hole. The hole is spherical and has no spin, and the other core electrons are frozen, so there are no multiplets, spin–orbit splittings, satellites or widths. The structures were relaxed beforehand in our DFT code's HSE06. The runs have the one k-point (¼, ¼, ¼). The electron leaves the cell, and the hole's periodic images are removed by this study's own solution of Komsa and Pasquarello's model, with the layers' calculated optical permittivities. That leaves a lone hole at its nearest interface, with the thick layer on each side going on for ever, and with any layer of under 8.5 Å between them as it is. No layer has free carriers. The defect has the lowest form that a search found near its site, from starts that were built by rule or proposed by learned potentials. It's named as it was built, and its bonds show what it became. Only a few of the added and near atoms have a hole. Most near ones were picked for a bond to an added atom or for the largest change of their potential in our DFT code, so they aren't typical. Each charge has the spin that a search for lower electronic states found in our DFT code, and keeps it with the hole. Of the charges that stayed at the defect, those given are up to three that HSE06 has lowest as the Fermi level crosses the gap of GaN, with the one at its top, and the neutral one of a bare O vacancy. None under −4 was tried, and those over +4 only for some impurities and added protons. The defect's own images are removed by that model too, with static permittivities, and its cell is lined up with the clean stack at the far atoms. The PAW files are Al_GW, F, Ga_d and N. VASP's warning from BRMIX comes once, as a charged cell's run starts from neutral atoms' densities, and is harmless there. Where mixing didn't settle, a run went on by direct minimisation, and any error from FEXCP is that first try's.", "known_errors": "Against measurements, this study's HSE06 values (r²SCAN's at metals) were off on average by 0.32 eV (28.4%) in 55 shifts of atoms at interfaces or defects (with the right sign in 50 of the 51 of 0.3 eV or more), 0.33 eV (12.1%) in 16 shifts between layers (with the right sign in 16 of the 16 of 0.3 eV or more) and 0.42 eV (42% of a typical shift of 1 eV) in 38 lines counted from another element's or from a metal's Fermi level. Our marks are 25% with nine right signs in ten for each of the first two groups, and 0.5 eV for the third. By those, the first misses. Without GeO₂'s values, whose miss led us to change Ge's PAW file, the first group was 0.29 eV (26.6%) off, and the first misses. 49 more measured values have no calculated one. A measured peak's assignment to a bonding is itself often inferred, and some were measured on another shell, as Ga's and Ge's 3d. Of the shifts in the first two groups, Ga's 6 were 0.39 eV (55%) off, too small. As a test of the frozen core, HSE06's shifts between gas molecules were set against all-electron ΔSCF in PySCF: F 1s was, on average over 9 shifts, 0.05 eV (3%) off, mostly too large; Ga 2p was, on average over 2 shifts, 0.08 eV (5%) too large; N 1s was, on average over 5 shifts, 0.07 eV (2%) off. In r²SCAN, a cell of twice the area moved six shifts in three clean stacks by up to 0.04 eV (4% of a shift of 1 eV), and a 4 × 4 mesh of k-points by up to 0.01. A shift between two layers includes this model's interface dipole. Its error can only be judged from the band offsets, which have the functional's own error too. Over this study's defects the size checks average 0.02, 0.03 and 0.07 eV at charges 0, ±1 and ±2 (about 9, 3 and 6% of the initial-state changes), though far-reaching forms have none. At ±3 and ±4, where few have one, the correction for the defect's images averages 0.4 eV (25%). No higher charge has one, so those are the least sure. ", "conventions": "A shift is positive where the binding energy is higher, and counts from a layer's mean line in the clean stack: Ga 2p and N 1s from that of the GaN. A mean line is that of the layer's regular inner atoms, with their mean initial state and the mean screening of up to three of them. A shift's initial-state part is that of the core's Kohn–Sham level in the ground state, and its final-state part is the rest, which comes from how the hole is screened. Each binding energy is calculated as a difference from the same line in a gas, and put on an absolute scale by the measured F 1s at 694.23 eV in HF (as given in Huang, J. Chem. Theory Comput., 20, 7990, 2024) and N 1s at 405.56 eV in NH₃ (as given in Huang, J. Chem. Theory Comput., 20, 7990, 2024). A shift uses no measured value. The valence edge of GaN is its bulk's, at the layer's middle in the clean stack, in each functional's own bands, and a crystal's includes spin–orbit coupling. Its distance from this cell's last filled level is our DFT code's, with r²SCAN's for PBEsol. A measurement from the Fermi level is higher by that level's height over the edge. An IAO charge is an atom's charge in our DFT code's intrinsic atomic orbitals, in HSE06, without the hole. Atoms keep their numbers in the clean stack. A depth counts from the plane that divides two layers, which an interface's own atoms can lie on either side of. Interface 1 is the Ga face, (0001), of GaN under Al₀.₂₅Ga₀.₇₅N. Interface 2 is the N face, (000-1), of GaN against Al₀.₂₅Ga₀.₇₅N. Added atoms follow the last. A change is an atom's binding energy with the defect, less its own in the clean stack. Places in Å count from the defect's centre, with z across the layers.", "mean_lines_of_the_clean_stack": [{"line": "Ga 2p", "layer": "GaN", "inner_atoms": 48, "of_which_a_hole_counts_in_the_mean": 1, "shift_eV": "the zero", "Ga 2p binding energy from the valence edge of GaN, less that of gaseous GaCl₃ from the vacuum, eV": {"HSE06": -11.14, "r²SCAN": -10.56, "PBEsol": -10.24}, "standard_deviation_of_their_initial_state_shifts_in_PBEsol_eV": 0.02, "slope_of_the_layer's_initial_state_shifts_along_z_in_PBEsol_eV_per_nm": 0.08, "part of the line that is screening by the other layers, in the continuum model, eV": 0.0}, {"line": "N 1s", "layer": "GaN", "inner_atoms": 48, "of_which_a_hole_counts_in_the_mean": 1, "shift_eV": "the zero", "N 1s binding energy from the valence edge of GaN, eV": {"HSE06": 395.25, "r²SCAN": 395.71, "PBEsol": 396.17}, "standard_deviation_of_their_initial_state_shifts_in_PBEsol_eV": 0.02, "slope_of_the_layer's_initial_state_shifts_along_z_in_PBEsol_eV_per_nm": 0.08, "part of the line that is screening by the other layers, in the continuum model, eV": 0.0}, {"line": "Ga 2p", "layer": "Al₀.₂₅Ga₀.₇₅N", "inner_atoms": 36, "of_which_a_hole_counts_in_the_mean": 1, "shift_eV": {"HSE06": 0.1, "r²SCAN": 0.1, "PBEsol": 0.1}, "Ga 2p binding energy from the valence edge of GaN, less that of gaseous GaCl₃ from the vacuum, eV": {"HSE06": -11.04, "r²SCAN": -10.46, "PBEsol": -10.14}, "standard_deviation_of_their_initial_state_shifts_in_PBEsol_eV": 0.02, "slope_of_the_layer's_initial_state_shifts_along_z_in_PBEsol_eV_per_nm": -0.09, "part of the line that is screening by the other layers, in the continuum model, eV": 0.0}, {"line": "N 1s", "layer": "Al₀.₂₅Ga₀.₇₅N", "inner_atoms": 48, "of_which_a_hole_counts_in_the_mean": 1, "shift_eV": {"HSE06": -0.06, "r²SCAN": -0.05, "PBEsol": -0.06}, "N 1s binding energy from the valence edge of GaN, eV": {"HSE06": 395.19, "r²SCAN": 395.66, "PBEsol": 396.1}, "standard_deviation_of_their_initial_state_shifts_in_PBEsol_eV": 0.03, "slope_of_the_layer's_initial_state_shifts_along_z_in_PBEsol_eV_per_nm": -0.09, "part of the line that is screening by the other layers, in the continuum model, eV": 0.0}], "the_same_atoms_in_the_clean_stack": [{"atom": "Ga153", "place": "1.0 Å into the GaN from interface 1", "bonds_angstrom": {"N133": 1.945, "N129": 1.945, "N142": 1.946, "N169": 1.961}, "iao_charge": 0.85, "Ga 2p shift, eV": {"HSE06": 0.07, "r²SCAN": 0.06, "PBEsol": 0.06}, "parts_of_PBEsol's_shift_eV": {"initial_state": 0.05, "final_state": 0.01}}, {"atom": "N137", "place": "1.6 Å into the GaN from interface 1", "bonds_angstrom": {"Ga145": 1.945, "Ga149": 1.945, "Ga158": 1.946, "Ga121": 1.957}, "iao_charge": -0.85, "N 1s shift, eV": {"HSE06": 0.05, "r²SCAN": 0.05, "PBEsol": 0.05}, "parts_of_PBEsol's_shift_eV": {"initial_state": 0.04, "final_state": 0.01}}], "with_the_defect": [{"charge": "+2", "net_spin_moment_mu_B": 0, "Fermi levels at which our DFT code's HSE06 has it lowest of the charges that stayed at the defect, in eV over the valence edge of GaN where that layer comes nearest, in a gap of 3.21 eV": [0.0, 2.66], "place": "1.6 Å into the GaN from interface 1", "new_bonds_angstrom": {"Ga145–F321": 2.19, "Ga153–F321": 2.19, "Ga160–F321": 2.18}, "atoms_with_a_hole": [{"atom": "F321", "which": "added", "place": "1.6 Å into the GaN from interface 1", "bonds_angstrom": {"Ga160": 2.185, "Ga153": 2.186, "Ga145": 2.186}, "bond_angles_degrees": [111, 111, 111], "iao_charge": -0.44, "F 1s binding energy from the valence edge of GaN, eV": {"HSE06": 685.15, "r²SCAN": 685.7, "PBEsol": 685.69}}, {"atom": "Ga153", "which": "bonded to the added F", "place": "0.9 Å into the GaN from interface 1", "bonds_angstrom": {"N142": 1.882, "N129": 1.884, "N169": 1.893, "F321": 2.186}, "iao_charge": 0.93, "Ga 2p shift, eV": {"HSE06": 1.66, "r²SCAN": 1.6, "PBEsol": 1.47}, "parts_of_PBEsol's_shift_eV": {"initial_state": 1.44, "final_state": 0.03}, "change_eV": {"HSE06": 1.6, "r²SCAN": 1.54, "PBEsol": 1.41}, "parts_of_PBEsol's_change_eV": {"initial_state": 1.39, "final_state": 0.02}}, {"atom": "N137", "which": "3.2 Å from the defect's centre", "place": "1.6 Å into the GaN from interface 1", "bonds_angstrom": {"Ga145": 1.883, "Ga149": 1.952, "Ga121": 1.968, "Ga158": 1.984}, "iao_charge": -0.85, "N 1s shift, eV": {"HSE06": 0.98, "r²SCAN": 0.93, "PBEsol": 0.87}, "parts_of_PBEsol's_shift_eV": {"initial_state": 0.89, "final_state": -0.02}, "change_eV": {"HSE06": 0.92, "r²SCAN": 0.88, "PBEsol": 0.82}, "parts_of_PBEsol's_change_eV": {"initial_state": 0.85, "final_state": -0.03}}], "near_atoms_angstrom": {"F321": [0.0, 0.0, 0.0], "Ga160": [-0.01, 2.08, 0.67], "Ga145": [-1.81, -1.04, 0.66], "Ga153": [1.8, -1.05, 0.67], "Ga117": [0.0, 0.0, -2.37], "N161": [-1.59, -0.92, 2.52], "N176": [-0.03, 1.85, 2.55], "N169": [1.59, -0.96, 2.55], "Ga181": [0.0, 0.0, 3.18], "N142": [3.18, 0.01, -0.06], "N139": [1.6, 2.75, -0.06], "N132": [-1.6, 2.75, -0.07], "N129": [1.58, -2.77, -0.07], "N141": [-3.19, 0.01, -0.06], "N137": [-1.59, -2.77, -0.06], "N105": [1.6, -0.93, -2.65], "N112": [0.0, 1.85, -2.65]}, "PBEsol's initial-state changes of the near atoms' lines, with no hole, eV": {"Ga160 2p": 1.38, "Ga145 2p": 1.39, "Ga153 2p": 1.39, "Ga117 2p": 1.39, "N161 1s": 0.86, "N176 1s": 0.89, "N169 1s": 0.9, "Ga181 2p": 0.77, "N142 1s": 0.86, "N139 1s": 0.85, "N132 1s": 0.84, "N129 1s": 0.85, "N141 1s": 0.85, "N137 1s": 0.85, "N105 1s": 0.85, "N112 1s": 0.85}}, {"charge": "0", "net_spin_moment_mu_B": 0, "Fermi levels at which our DFT code's HSE06 has it lowest of the charges that stayed at the defect, in eV over the valence edge of GaN where that layer comes nearest, in a gap of 3.21 eV": [2.67, 3.21], "place": "2.2 Å into the GaN from interface 1", "new_bonds_angstrom": {"Ga117–F321": 1.92, "Ga145–F321": 1.94, "Ga153–Ga160": 2.76}, "atoms_with_a_hole": [{"atom": "F321", "which": "added", "place": "2.2 Å into the GaN from interface 1", "bonds_angstrom": {"Ga117": 1.917, "Ga145": 1.938}, "bond_angles_degrees": [141], "iao_charge": -0.45, "F 1s binding energy from the valence edge of GaN, eV": {"HSE06": 683.39, "r²SCAN": 684.04, "PBEsol": 684.19}}, {"atom": "Ga153", "which": "2.3 Å from the defect's centre", "place": "0.9 Å into the GaN from interface 1", "bonds_angstrom": {"N142": 1.961, "N169": 1.975, "N129": 2.057, "Ga160": 2.758}, "iao_charge": 0.65, "Ga 2p shift, eV": {"HSE06": -0.26, "r²SCAN": -0.26, "PBEsol": -0.25}, "parts_of_PBEsol's_shift_eV": {"initial_state": 0.12, "final_state": -0.37}, "change_eV": {"HSE06": -0.32, "r²SCAN": -0.33, "PBEsol": -0.31}, "parts_of_PBEsol's_change_eV": {"initial_state": 0.07, "final_state": -0.38}}, {"atom": "N137", "which": "2.6 Å from the defect's centre", "place": "1.6 Å into the GaN from interface 1", "bonds_angstrom": {"Ga145": 1.907, "Ga158": 1.92, "Ga149": 1.956, "Ga121": 1.972}, "iao_charge": -0.86, "N 1s shift, eV": {"HSE06": 0.06, "r²SCAN": 0.05, "PBEsol": 0.04}, "parts_of_PBEsol's_shift_eV": {"initial_state": 0.01, "final_state": 0.03}, "change_eV": {"HSE06": 0.0, "r²SCAN": 0.0, "PBEsol": 0.0}, "parts_of_PBEsol's_change_eV": {"initial_state": -0.04, "final_state": 0.04}}], "near_atoms_angstrom": {"F321": [0.0, 0.0, 0.0], "Ga117": [0.31, 0.67, -1.77], "Ga145": [-1.45, -0.36, 1.24], "Ga153": [1.91, 0.01, 1.27], "N97": [-1.32, -0.25, -2.16], "N137": [-1.31, -2.14, 0.56], "Ga160": [0.52, 2.4, 1.27], "N129": [1.92, -1.93, 0.59], "Ga121": [-1.27, -2.06, -1.41], "N105": [1.96, -0.21, -2.09], "N141": [-2.85, 0.7, 0.54], "Ga113": [1.93, -2.02, -1.37], "Ga149": [0.35, -2.94, 1.2], "Ga125": [-2.85, 0.7, -1.43], "N112": [0.36, 2.55, -2.06], "N161": [-1.23, -0.21, 3.13], "N101": [0.34, -2.95, -2.03]}, "PBEsol's initial-state changes of the near atoms' lines, with no hole, eV": {"Ga117 2p": 0.41, "Ga145 2p": 0.49, "Ga153 2p": 0.07, "N97 1s": -0.04, "N137 1s": -0.04, "Ga160 2p": -0.14, "N129 1s": 0.0, "Ga121 2p": 0.07, "N105 1s": 0.09, "N141 1s": 0.18, "Ga113 2p": 0.02, "Ga149 2p": 0.0, "Ga125 2p": 0.08, "N112 1s": 0.21, "N161 1s": 0.28, "N101 1s": 0.05}}], "agreement_of_the_functionals_on_the_changes": {"margin": 0.1, "all methods": {"on_each_atom's_sign": {"agree": 3, "disagree": 0, "too_close_to_tell": 1}, "on_each_pair's_order": {"agree": 6, "disagree": 0}}, "r²SCAN against HSE06": {"on_each_atom's_sign": {"agree": 3, "disagree": 0, "too_close_to_tell": 1}, "on_each_pair's_order": {"agree": 6, "disagree": 0}, "mean_difference": -0.0275, "mean_absolute_difference_as_percent_of_the_mean_size": 3.9, "mean_absolute_difference_in_changes_between_atoms_as_percent_of_their_mean_size": 3.1}, "PBEsol against HSE06": {"on_each_atom's_sign": {"agree": 3, "disagree": 0, "too_close_to_tell": 1}, "on_each_pair's_order": {"agree": 6, "disagree": 0}, "mean_difference": -0.07, "mean_absolute_difference_as_percent_of_the_mean_size": 10.6, "mean_absolute_difference_in_changes_between_atoms_as_percent_of_their_mean_size": 10.5}}, "median minutes for one hole on 32 CPUs, with each functional starting from the last one's orbitals": {"PBEsol": 11.7, "r²SCAN": 8.5, "HSE06": 120.6}, "run_times": ["single points of the ground state in VASP, in PBEsol, then r²SCAN, then HSE06, 3 runs (320 atoms): 9,010 to 9,874 s each on 32 vCPUs (AMD EPYC, Intel Xeon).", "single points with a core hole in VASP, in PBEsol, then r²SCAN, then HSE06, 12 runs (320 atoms): 5,582 to 12,052 s each on 32 vCPUs (AMD EPYC, Intel Xeon)."]}